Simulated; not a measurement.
{"formula": "GeO2", "space_group": "C2", "property": "electronic permittivity and Born charges", "method": {"name": "HSE06 perturbation theory, with the ions held, on the structure from r²SCAN", "program": "dft", "known_error": "In our tests of HSE06 on 19 crystals without moments, the electronic permittivity was typically 2% from the measured one, and at worst 35% too low."}, "notes": ["The indices and the reflectance, at normal incidence, hold well below the gap and above the vibrations, and the polarisability is by Clausius and Mossotti's relation. A single permittivity is a mean over directions, and the single index and the reflectance follow from the mean electronic permittivity. The principal indices are listed lowest first, and the birefringence is their spread.", "Tensors have x along a and y in the plane of a and b, and a Born tensor is that of the atom at its site's listed position, with a row for each direction of the field. An element's sites are numbered in the structure's order.", "The structure's stability wasn't tested in HSE06.", "The remaining notes are on the crystal's structure and ground state.", "The gap in r²SCAN is typically 20 to 30% too narrow, by our tests."], "structure": {"cell": {"a": 5.175, "b": 8.785, "c": 8.563, "beta": 93.3}, "sites": [["Ge", "4c", 0.042, 0, 0.1875], ["Ge", "4c", 0.0474, 0.6654, 0.3148], ["O", "2a", 0, 0.0759, 0], ["O", "2b", 0, 0.7378, 0.5], ["O", "4c", 0.0485, 0.809, 0.8172], ["O", "4c", 0.1283, 0.1138, 0.6871], ["O", "4c", 0.1356, 0.505, 0.7393]], "relaxed_in": "r²SCAN", "starting_structure": "a calculated one from the Alexandria database"}, "values": {"electronic_permittivity": 2.51, "refractive_index": 1.58, "principal_refractive_indices": [1.582, 1.584, 1.587], "birefringence": 0.005, "reflectance_below_the_gap": 0.051, "electronic_polarisability_Å3_per_formula_unit": 3.88, "electronic_permittivity_tensor": [[2.51, 0, -0.01], [0, 2.51, 0], [-0.01, 0, 2.51]], "born_charges_e": [{"site": "Ge1", "mean": 3.37, "tensor": [[3.31, -0.41, -0.22], [0.43, 3.35, 0.45], [0.13, -0.49, 3.44]]}, {"site": "Ge2", "mean": 3.38, "tensor": [[3.47, 0.35, 0.05], [-0.42, 3.3, -0.47], [-0.29, 0.46, 3.38]]}, {"site": "O1", "mean": -1.7, "tensor": [[-1.02, 0, -0.01], [0, -1.09, 0], [-0.15, 0, -3.0]]}, {"site": "O2", "mean": -1.72, "tensor": [[-1.11, 0, 0.31], [0, -1.1, 0], [0.44, 0, -2.96]]}, {"site": "O3", "mean": -1.67, "tensor": [[-1.07, 0.08, -0.01], [0.05, -2.61, -0.56], [-0.03, -0.58, -1.33]]}, {"site": "O4", "mean": -1.69, "tensor": [[-2.37, -0.7, 0.5], [-0.67, -1.42, 0.29], [0.5, 0.3, -1.28]]}, {"site": "O5", "mean": -1.68, "tensor": [[-2.28, 0.64, -0.48], [0.66, -1.52, 0.27], [-0.46, 0.26, -1.23]]}]}, "measured": ["Measured on GeO2 (P42/mnm): electronic permittivity 4.4 (along c).", "Measured on GeO2 (P42/mnm): electronic permittivity 4.1 (in the basal plane).", "Measured on GeO2 (quartz, P3121): refractive index 1.735.", "Measured on GeO2 (amorphous): refractive index 1.603 (at 656 nm).", "Measured on GeO2 (hexagonal, P3121): size of the birefringence 0.04."], "ground_state": {"method": "r²SCAN", "program": "dft", "energy_above_hull_meV_per_atom": 82, "magnetic_order": "none"}, "notes_on_the_results": {"notes": ["The remaining notes are on the crystal's structure and ground state.", "The crystal lies 82 meV per atom above another structure of this formula, one from the Materials Project in space group P4_2/mnm."]}, "run_times": {"this_property": ["HSE06 single point (12 atoms, 18 k-points): 15 s on 16 vCPUs (AMD EPYC).", "HSE06 DFPT permittivity and Born charges with their ground state (12 atoms, 18 k-points, further k-points of its own for the field's response): 41 s on 16 vCPUs (AMD EPYC).", "Together these used 15 vCPU-minutes."]}}